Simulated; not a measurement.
{"formula": "Eu2OCl3", "space_group": "C2/m", "property": "relaxed structure and formation energy", "method": {"name": "r²SCAN", "program": "dft", "known_error": "On oxides and halides in our tests, it missed measured formation enthalpies by 0.07 eV per atom and volumes by 1% on average. Its competing phases and elements may have used any of our builds. Put on one zero, their energies agreed within 0.13 meV per atom in nine of ten, but about one magnetic run in fifty ended in another state."}, "notes": ["A learned potential took the relaxation's first steps, and DFT finished it. No distortion of lower symmetry was looked for, except any that an order of spins or orbitals brings, so the crystal may be unstable against one.", "The hull is built from a list of measured and predicted phases of these elements, in the same method. Most of those were relaxed by a learned potential and then loosely by DFT, which in a few left the potential's cell as it was.", "A label such as Eu1 counts that element's sites, in the structure's order.", "The formation energy is relative to distorted bcc Eu (antiferromagnetic in r²SCAN), O₂ molecules and Cl₂ molecules.", "Our list of phases has no other structure of this formula, so none was compared.", "r²SCAN can make the volume of a compound of divalent Eu 5% too small. It also binds trivalent Eu too weakly, by about 0.6 eV for each Eu atom beyond its usual error, in our test against measurement.", "r²SCAN can choose the wrong magnetic order in a metal."], "caution": "Some of these results are doubtful; see the notes after them.", "values": {"formation_energy_eV_per_atom": -2.848, "energy_above_hull_meV_per_atom": 12, "cohesive_energy_eV_per_atom": 4.7, "band_gap_eV": 0.0, "states_at_fermi_level_per_eV_per_atom": 1.58, "unenhanced_sommerfeld_coefficient_mJ_per_K2_per_mol_of_atoms": 3.73, "density_g_per_cm3": 4.79, "volume_Å3_per_atom": 24.63, "magnetic_order": "ferromagnetic", "kind_of_order_is_decided_in_this_method": false, "net_moment_μB_per_formula_unit": 13.0, "dimensions_of_bonding": 3, "is_polar": false, "nearest_neighbours_Å": {"Eu–O": 2.32, "Eu–Cl": 2.8}, "neighbours": {"Eu1": "2 O at 2.32 Å (78° apart) and 5 Cl (2 at 2.80, 2 at 2.86 and 1 at 3.18 Å)", "Eu2": "2 O at 2.47 Å (110° apart) and 5 Cl at 2.82 to 2.88 Å", "O": "4 Eu (2 at 2.32 and 2 at 2.47 Å)", "Cl1": "3 Eu (2 at 2.87 and 1 at 2.88 Å)", "Cl2": "4 Eu (3 at 2.86 and 1 at 3.18 Å)", "Cl3": "3 Eu (2 at 2.80 and 1 at 2.82 Å)"}, "shortest_distances_of_other_pairs_Å": {"Eu–Eu": 3.6}, "lowest_mixture_of_other_formulas": [{"formula": "Eu6Cl13", "space_group": "C2/c", "share_of_atoms": 0.528, "formation_energy_eV_per_atom": -2.754, "structure_is_by_analogy": true}, {"formula": "EuOCl", "space_group": "P4/nmm", "share_of_atoms": 0.333, "formation_energy_eV_per_atom": -2.894, "structure_is_from": "the Materials Project"}, {"formula": "Eu2O2Cl", "space_group": "P-3m1", "share_of_atoms": 0.139, "formation_energy_eV_per_atom": -3.177, "structure_is_by_analogy": true}], "energy_above_that_mixture_meV_per_atom": 12}, "structure": {"cell": {"a": 15.719, "b": 4.049, "c": 10.457, "beta": 117.37}, "sites": [["Eu", "4i", 0.0936, 0, 0.446], ["Eu", "4i", 0.3633, 0, 0.2008], ["O", "4i", 0.0719, 0, 0.6511], ["Cl", "4i", 0.161, 0, 0.0083], ["Cl", "4i", 0.2739, 0, 0.3849], ["Cl", "4i", 0.4466, 0, 0.7592]], "relaxed_in": "r²SCAN", "before_relaxation": {"source": "a guess, made by putting other elements into another crystal's structure, and relaxing or resizing it with learned potentials", "space_group": "C2/m", "cell": {"a": 15.746, "b": 4.022, "c": 10.51, "beta": 118.2}, "sites": [["Eu", "4i", 0.0936, 0, 0.447], ["Eu", "4i", 0.3623, 0, 0.2017], ["O", "4i", 0.0738, 0, 0.6527], ["Cl", "4i", 0.1605, 0, 0.0085], ["Cl", "4i", 0.2724, 0, 0.3836], ["Cl", "4i", 0.4482, 0, 0.759]]}}, "notes_on_the_results": {"notes": ["The states at the Fermi level are averaged over about 0.1 eV. Its bands overlap so little that this average may be what gives it most of them, so they and the Sommerfeld coefficient are only rough.", "Through its 2 O and 5 Cl, Eu1 shares edges with 9 Eu, and a corner with 1 Eu. Through its 2 O and 5 Cl, Eu2 shares edges with 8 Eu, and a corner with 1 Eu.", "The relaxed crystal is itself among the listed phases, one built by analogy with a form of Ce₂OCl₃.", "Its Eu has a moment of about 6 μB, which marks it as trivalent, or nearly so. The real trivalent ion has no moment in its ground state, since its orbital moment, which is left out here, cancels its spin. r²SCAN also puts its one empty majority-spin 4f level at or just above the Fermi level, which closes any real gap or makes it far too narrow.", "The magnetic order is undecided, since the lowest states are too close to rank with confidence.", "Any gap is under 0.05 eV, as the valence and conduction bands touch or nearly do. r²SCAN puts europium's filled 4f states too high, which often closes a gap, and then makes its magnetic order unreliable. In that functional the crystal's electrons nearly fill whole bands, so the real one may well be a semiconductor."]}, "run_times": {"relaxation_and_ground_state": ["The learned potential PET-OMat, first guess at the structure, which DFT may not use (12 atoms): 7 s on 4 vCPUs (AMD EPYC).", "r²SCAN single point, 7 runs (12 atoms, spin-polarised): from 23 s to 56 s (both of those: 60 k-points, light settings) on 4 vCPUs (Intel Xeon), summing to 4.3 min.", "r²SCAN single point, 25 runs (spin-polarised): from 14 s (24 atoms, 30 k-points, light settings) to 95 s (24 atoms, 150 k-points) on 16 vCPUs (Intel Xeon), summing to 11 min.", "r²SCAN relaxation (12 atoms, 144 k-points, spin-polarised, 7 steps): 44 s on 16 vCPUs (Intel Xeon).", "r²SCAN single point with band energies, 2 runs (12 atoms, 300 k-points, spin-polarised): 51 s (bands at 33 k-points) and 76 s (bands at 225 k-points) on 16 vCPUs (Intel Xeon).", "Together these used 3.9 vCPU-hours."]}}